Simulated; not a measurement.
{"property": "capture of carriers at a defect's level", "host": "bixbyite In₂O₃", "formula": "In2O3", "space_group": "Ia-3", "defect": "an interstitial F next to an interstitial F", "symbol": "F_i–F_i", "level": "(+1/0)", "series": ["Capture at the levels of F_i–F_i in bixbyite In₂O₃", "Capture at the (+1/0) level of F_i in bixbyite In₂O₃, alone and with a neighbouring defect"], "method": "Every value is calculated by DFT, and not measured, in our plane-wave PAW DFT code. Each is under its method's name: the screened hybrid HSE06; DD-r²SCAN, which is r²SCAN with a share of 1/ε∞ = 0.232 of unscreened exact exchange; the middle-range hybrid HISS; or plain r²SCAN, whose gap is too narrow. The cell has 160 sites, on r²SCAN's lattice, with one mean-value k-point and smooth cutoffs centred on 510 eV (HSE06 and HISS) and 570 eV (DD-r²SCAN and r²SCAN). Each charge's start came from a search of many sites, shapes and spins in r²SCAN and HSE06, on an earlier build. HSE06 relaxed those starts. To find two states that a downhill path joins, one charge's structure is then given the other charge and relaxed. Each method relaxed both states at those spins, and followed each along the line through the minima, with closed shells kept unpolarised. Lower electronic states were searched for at both minima's structures, and not at the other points. The points take a looser SCF tolerance than the default, which moved a test's energy by under 0.2 meV. Where the carrier leaves its orbital on the defect, the difference of the two curves is extended as a straight line. Levels have Kumagai and Oba's correction (Phys. Rev. B 89, 195205), and count from that method's own band edges. The ions beyond the cell are added, as a second vibration that a point charge displaces, to the relaxation energies, Huang–Rhys factors, light, barriers and cross-sections. Cross-sections follow Alkauskas, Yan and Van de Walle (Phys. Rev. B 90, 075202), on each method's anharmonic curves. All take HSE06's electron–phonon coupling with the bands within 26 meV of the edge, uncorrected for the cell's charge, and a point charge's Sommerfeld factor at HSE06's harmonic mean mass. That analysis is by our own code. There is no spin–orbit coupling, dispersion term, vibrational entropy or narrowing of the gap by vibrations.", "lab_check": {"result": "This kind missed most of the marks that were set before it was compared with measurements. Only its levels passed. The figures are HSE06's, mostly for Si, Ge and GaN, and no gate oxide or silicon nitride was checked.", "levels": "Passed in HSE06 and DD-r²SCAN, and missed in the other two. 55 of 57 were found, and missed by 0.13 eV on average (10% of the gap), and by up to 0.67. DD-r²SCAN's missed by 0.13, HISS's by 0.18 and r²SCAN's by 0.28. Differences within a host missed by 0.14 eV, which is 90% of their mean size, though those over 0.2 eV had the right sign in 93% of pairs. The only three in oxides (Ga₂O₃ and ZnO) were all about 0.4 eV too shallow (34 to 71% of their depth). HSE06's gaps of GaN and AlN are 8% too narrow, and the other hybrids' 5 to 16% too wide. Oxides' gaps may be further off.", "relaxation_energies": "Missed. 20 were too large by 0.17 eV on average (53% of the measured mean), as an offset and not a factor, and the other hybrids' were larger still. In GaN about 0.07 eV of that comes from how the measured ones are defined. Changes within a host were good to 28%, and those over 0.1 eV had the right sign in 96% of pairs. Ten phonon energies were 37% too low, largely as they leave out the ions beyond the cell.", "light": "Missed. All 16 energies were too low, by 0.45 eV on average (17%; DD-r²SCAN's missed by 12% and HISS's by 11%) and by up to 1.3 in ZnO, though changes over 0.2 eV within a host all had the right sign. Ten widths in GaN were within 11% on average, but their order was unreliable.", "cross_sections": "Missed badly. 30 of 44 got a value. The 16 that release under three times their relaxation energy were off by a median factor of 10, and by up to 10⁵. The other 14 were off by a median factor of about 6,000, and by up to 10¹⁰ or more, nearly all too low, as were all 7 at attractive centres.", "barriers": "Missed. The cross-sections' own had a value for only 11, which missed by 0.02 eV on average, or as much as their size. Of the 16 classical barriers on the curves, 8 were under 0.1 eV, and the rest were 0.12 to 2.3 eV. So a high barrier or a small cross-section here doesn't show that the real capture is slow."}, "known_error": "A random sample, of 69 levels of 25 defects, was repeated in HSE06 in a cell about twice as large, at one k-point. In gaps over 2 eV the levels moved by 0.3% of the gap on average, the relaxation energies by 1.5% of their mean and the barriers by 5% of theirs. In narrower gaps those were 1.3%, 7% and 27%, the last mostly in a few cases. Cross-sections typically moved under twofold, but at worst by over 10⁵ (in Ge). By the later, fuller set of those repeats, about one in nine distances between the minima, and one in seven Huang–Rhys factors, moved by 10% or more. Searching 26 crossings in all coordinates changed their barriers by about 20% of their mean, and lowered 5 by over 0.1 eV. In a small cell, VASP's HSE06 repeated 172 sums of the two relaxation energies to 0.3% of their mean in the wider gaps, and to 0.5% in the narrower. In one more it ended in another electronic state, and was 55% higher. A barrier that rests on an extended curve is rough. Searching 61 defects again, with three times the random moves, found a lower state at 7 of their 183 stable charges (4%).", "definitions": "Q is the mass-weighted distance along the straight line from the higher charge's minimum (x = 0) to the lower's (x = 1). A charge's relaxation energy is its energy at the other's structure above its own minimum. Its phonon energy is from the cell's curvature along Q about that minimum, and its Huang–Rhys factor counts the phonons in its relaxation. A barrier on the curves is the least classical energy at which the two states meet, with the carrier at its band's edge. Tunnelling or a crossing off the line can make a real activation energy far lower, and a repulsive centre's field adds to it. Marcus's is (released − λ)²/4λ, for the mean relaxation energy λ, where the two are within twofold. A capture is inverted if it releases more than the final charge's relaxation energy. Light's energies are vertical ones, between the level and that band's edge. They're given where they lie in the gap and both charges keep the carrier on the defect, and don't show that it glows. A width is at half height, for a Gaussian. It takes one vibration along the line for all those in the cell, and so is narrower than they would give wherever soft and stiff ones both take part. A cross-section is for direct capture by many phonons alone, into one final structure, and is the coefficient over √(3kT/m), with the density-of-states mass. It leaves out capture through excited or hydrogen-like states, other vibrations, Auger capture and light, so a real one can be far larger. The carrier is taken to be in its band, though many oxides trap holes by themselves. A host's atom between the sites, with an empty site beside it, has sometimes just swung aside by about 1 Å, with its bonds whole. A small v is a vacancy.", "notes_with_values_in_HSE06_unless_they_name_another_method": ["In this host HSE06 traps a hole with no defect, about 0.12 eV from its band's edge. So a defect binds one only by as much as its level is deeper than that.", "Some of these results are doubtful; see the notes after them."], "band_gap_eV": {"HSE06": 2.6, "DD-r²SCAN": 3.52, "HISS": 3.55, "r²SCAN": 1.67}, "level_above_valence_band_eV": {"HSE06": 0.2, "DD-r²SCAN": 0.66, "HISS": 0.61}, "distance_between_the_minima_u½Å": {"HSE06": 2.89, "DD-r²SCAN": 3.22, "HISS": 3.43}, "longest_move_of_an_atom_Å": {"HSE06": 0.2, "DD-r²SCAN": 0.23, "HISS": 0.27}, "part_of_each_relaxation_energy_from_ions_beyond_the_cell_eV": 0.22, "states": [{"charge": 1, "net_spin_μB": 1, "structure_in_HSE06": "One F lies between the sites, with 3 In at 2.15 to 2.57 Å and 4 O at 2.37 to 2.71 Å. One F lies between the sites, with 3 In at 2.12 to 2.61 Å and 5 O at 2.29 to 2.75 Å. Those two atoms are 4.74 Å apart. Of the host's other atoms, these have drawn apart: In–O from 2.21 to 3.10 Å and In–O from 2.21 to 3.27 Å.", "relaxation_is_a_rough_one_from_an_extended_curve_in": "HSE06, DD-r²SCAN and HISS", "relaxation_energy_eV": {"HSE06": 0.7, "DD-r²SCAN": 1.0, "HISS": 1.06}, "phonon_energy_meV": {"HSE06": 22, "DD-r²SCAN": 25, "HISS": 26}, "Huang_Rhys_factor": {"HSE06": 25.0, "DD-r²SCAN": 34.0, "HISS": 35.0}}, {"charge": 0, "net_spin_μB": 2, "structure_in_HSE06": "One F lies between the sites, with 3 In at 2.11 to 2.71 Å and 4 O at 2.27 to 2.69 Å. One F lies between the sites, with 3 In at 2.12 to 2.63 Å and 5 O at 2.29 to 2.74 Å. Those two atoms are 4.61 Å apart. Of the host's other atoms, these have drawn apart: In–O from 2.21 to 3.18 Å and In–O from 2.21 to 3.28 Å.", "relaxation_energy_eV": {"HSE06": 0.97, "DD-r²SCAN": 1.31, "HISS": 1.46}, "phonon_energy_meV": {"HSE06": 28, "DD-r²SCAN": 32, "HISS": 33}, "Huang_Rhys_factor": {"HSE06": 30.0, "DD-r²SCAN": 37.0, "HISS": 41.0}}], "electron_capture": {"reaction": "F_i–F_i(+1) + e⁻ → F_i–F_i(0)", "centre": "attractive", "energy_released_eV": {"HSE06": 2.4, "DD-r²SCAN": 2.86, "HISS": 2.94}, "barrier_rests_on_an_extended_curve_in": "HSE06, DD-r²SCAN and HISS", "Marcus's_barrier_eV": {"HSE06": 0.73, "DD-r²SCAN": 0.63, "HISS": 0.56}, "emitted_light_eV": {"HSE06": 1.43, "DD-r²SCAN": 1.55, "HISS": 1.48}, "its_width_at_0_K_eV": {"HSE06": 0.47, "DD-r²SCAN": 0.52, "HISS": 0.53}, "doubts_on_the_cross_section": "An attractive centre often captures much faster through its hydrogen-like states.", "direct_multiphonon_cross_section_at_300_K_cm²": {"HSE06": 3.8e-20}, "in_HSE06": {"coupling_eV_per_u½Å": 0.015, "coupling_taken_at": "F_i–F_i(+1)", "Sommerfeld_factor_at_300_K": 7.3, "coefficient_at_300_K_cm³_per_s": 9.5e-13, "cross_section_cm²": {"150 K": 1.2e-21, "450 K": 4.3e-19}, "its_activation_energy_near_300_K_eV": 0.16}}, "hole_capture": {"reaction": "F_i–F_i(0) + h⁺ → F_i–F_i(+1)", "centre": "neutral", "energy_released_eV": {"HSE06": 0.2, "DD-r²SCAN": 0.66, "HISS": 0.61}, "barrier_rests_on_an_extended_curve_in": "HSE06, DD-r²SCAN and HISS", "barrier_on_the_curves_eV": {"DD-r²SCAN": 0.03, "HISS": 0.07}, "Marcus's_barrier_eV": {"HSE06": 0.12, "DD-r²SCAN": 0.05, "HISS": 0.08}, "absorbed_light_that_frees_the_carrier_eV": {"HSE06": 1.18, "DD-r²SCAN": 1.97, "HISS": 2.07}, "direct_multiphonon_cross_section_at_300_K_cm²": {"HSE06": 2.2e-16}, "in_HSE06": {"coupling_eV_per_u½Å": 0.013, "coupling_taken_at": "F_i–F_i(+1)", "Sommerfeld_factor_at_300_K": 1.0, "coefficient_at_300_K_cm³_per_s": 1.2e-09, "cross_section_cm²": {"150 K": 5.9e-17, "450 K": 4e-16}, "its_activation_energy_near_300_K_eV": 0.04}}, "agreement_between_methods": {"the_level_lies": {"in the gap's lower half": "HSE06, DD-r²SCAN and HISS"}, "the_lower_barrier_on_the_curves_is": {"the hole's": "HSE06, DD-r²SCAN and HISS"}, "the_electron's_capture_is": {"inverted": "HSE06, DD-r²SCAN and HISS"}, "the_hole's_capture_is": {"not inverted": "HSE06, DD-r²SCAN and HISS"}, "range_of_λ_among_the_hybrids_as_percent_of_its_mean": 39}, "atoms_in_HSE06": {"orbital_that_takes_the_carrier": "By Löwdin's projections at x = 0.5 and one k-point, which can make like atoms differ, it has 35% on O5 (mostly p), 26% on O8 (mostly p), 8% on O9 (mostly p) and 6% on O7 (mostly p), and 18% on the half of the atoms that is furthest from the defect.", "bonds_and_near_distances_that_change_most_Å_from_+1_to_0": ["O5–O8 2.53 → 2.76", "In5–O5 2.300 → 2.149", "O8–In9 2.234 → 2.124", "In2–O5 2.359 → 2.256", "In4–F1 2.188 → 2.112", "O8–In8 2.260 → 2.191", "In7–O7 2.292 → 2.231"], "columns": "atom | place at x = 0, in Å from the defect's middle | move to x = 1, in Å | moments at x = 0 and 1, in μB | Bader charges likewise", "nearest_atoms": ["F1 | -0.66 -2.28 -0.06 | -0.04 0.14 0.14 | 0.04 0.07 | -0.79 -0.78", "F2 | 0.66 2.28 0.06 | 0.00 -0.01 0.00 | 0.06 0.06 | -0.79 -0.79", "In1 | 0.07 0.60 -1.09 | 0.00 -0.02 0.01 | 0.01 0.01 | 2.01 2.01", "In2 | -2.35 -1.85 -1.32 | 0.05 -0.05 0.00 | 0.00 0.00 | 2.03 2.03", "In3 | 0.39 3.70 1.68 | 0.00 0.00 -0.01 | 0.01 0.01 | 2.03 2.03", "In4 | 0.41 -1.63 1.74 | 0.03 0.00 0.04 | 0.00 0.00 | 2.00 2.01", "O1 | -1.26 2.37 1.31 | 0.00 0.00 0.01 | 0.82 0.82 | -0.76 -0.76", "O2 | -1.70 -0.15 0.02 | -0.02 0.03 -0.02 | 0.81 0.81 | -0.79 -0.78", "O3 | 1.52 1.60 -2.19 | 0.00 0.00 0.01 | 0.00 0.00 | -1.30 -1.30", "O4 | 1.58 -3.10 0.76 | -0.03 0.00 -0.01 | 0.00 0.00 | -1.30 -1.30", "O5 | -0.94 -3.51 -2.25 | 0.02 0.01 0.12 | -0.51 0.00 | -1.00 -1.30", "In5 | 0.67 -4.34 -0.84 | -0.07 0.02 -0.02 | -0.01 0.00 | 2.00 2.00", "O6 | 1.94 4.50 0.32 | 0.01 -0.01 -0.01 | 0.00 0.00 | -1.30 -1.30", "In6 | 2.74 3.21 -1.20 | 0.01 0.00 -0.01 | 0.00 0.00 | 2.00 2.00", "O7 | -0.92 -5.29 0.16 | 0.00 -0.04 0.07 | -0.04 0.00 | -1.29 -1.31", "In7 | 0.28 -6.57 1.64 | 0.00 0.00 0.01 | 0.00 0.00 | 1.97 1.97", "O8 | -1.29 -2.98 -4.69 | -0.02 0.01 -0.12 | -0.31 0.00 | -1.15 -1.32", "In8 | -0.05 -4.40 -5.92 | -0.03 0.04 -0.04 | 0.00 0.00 | 1.98 1.97", "O9 | -0.83 -3.00 -7.43 | -0.01 -0.01 -0.12 | -0.05 0.00 | -1.29 -1.32", "In9 | -2.28 -1.80 -6.32 | 0.01 -0.03 -0.01 | -0.01 0.00 | 1.97 1.97"]}, "curves_in_HSE06": {"columns": "x | Q in u½Å | the cell's energy in eV above its own minimum, of F_i–F_i(+1) | of F_i–F_i(0). Brackets mark a point that the curve leaves out, as one charge's electrons are changing their state there or before it, and a dash one that wasn't obtained.", "points": ["-2.12 | -6.12 | (2.311) | (3.748)", "-1.58 | -4.57 | 1.409 | (2.623)", "-1.06 | -3.07 | 0.615 | (1.914)", "-0.57 | -1.64 | 0.167 | (1.541)", "0.00 | 0.00 | 0.000 | 0.752", "0.25 | 0.72 | 0.028 | 0.427", "0.50 | 1.45 | 0.104 | 0.192", "0.75 | 2.17 | (0.203) | 0.048", "1.00 | 2.89 | (0.266) | 0.000", "1.43 | 4.13 | (0.402) | 0.144", "1.87 | 5.40 | (0.844) | 0.608", "2.31 | 6.67 | – | 1.410", "2.75 | 7.97 | – | 2.614"]}, "host_crystal": {"primitive_cell_Å": ["5.0785 5.0785 5.0785", "5.0785 -5.0785 -5.0785", "-5.0785 5.0785 -5.0785"], "supercell_matrix": [[-1, 1, 0], [-1, -1, -2], [-1, -2, -1]], "nearest_image_Å": 14.4, "means_over_directions_in_r²SCAN": {"optical_permittivity": 4.31, "static_permittivity": 10.5, "mean_longitudinal_optical_phonon_meV": 70}, "masses_of_one_band_and_valley_in_HSE06": {"electron": {"density_of_states": 0.22, "harmonic_mean": 0.22}, "hole": {"density_of_states": 5.0, "harmonic_mean": 4.4}}}, "notes_on_the_results": {"notes_with_values_in_HSE06_unless_they_name_another_method": ["This F_i–F_i(+1) lies 0.04 eV above the lowest that was found at that charge. The level between the two charges' lowest states is at 0.25 eV from the valence band's edge.", "The search for starts, in HSE06 or r²SCAN, met a state well under its own lowest F_i–F_i(+1), at this charge or another, in which the host had rearranged further or another defect had formed. That state wasn't taken as a start.", "In the search for starts F_i–F_i(+1) had another spin within 0.1 eV, so its spin is undecided.", "F_i–F_i(+1) has opposed moments, and may be a broken-symmetry stand-in for its true spin state.", "The search for starts, in HSE06 or r²SCAN, met a state well under its own lowest F_i–F_i(0), at this charge or another, in which the host had rearranged further or another defect had formed. That state wasn't taken as a start.", "In HSE06, DD-r²SCAN and HISS F_i–F_i(0) changes its electronic state on the way to the conduction band, probably as its remaining hole hops to the carrier's atom. Its curve is extended from before that change.", "In DD-r²SCAN and HISS an atom ended over 0.25 Å from its start, so the values are for another structure than HSE06's.", "In r²SCAN a carrier spread over the cell on relaxing, so there are no values.", "With no defect, this host traps two holes in HSE06 as an O–O bond, and this level is little deeper than that, if at all. "]}, "run_times": ["HSE06 relaxation and search for lower electronic states in our DFT code, 3 runs (162 atoms): 35 to 64 s each on one H100.", "HSE06 in our DFT code: both charges' relaxations, the points of both curves, and the searches for lower electronic states (162 atoms): 299 s on one H100.", "HSE06 relaxation of the perfect supercell, and band edges in the primitive cell, in our DFT code (160 atoms): 18 s on one H200.", "HSE06 electron–phonon couplings with the band edges in our DFT code (162 atoms): 172 s on one H100.", "DD-r²SCAN in our DFT code: both charges' relaxations, the points of both curves, and the searches for lower electronic states (162 atoms): 498 s on one H100.", "DD-r²SCAN relaxation of the perfect supercell, and band edges in the primitive cell, in our DFT code (160 atoms): 16 s on one H100.", "HISS in our DFT code: both charges' relaxations, the points of both curves, and the searches for lower electronic states (162 atoms): 495 s on one H100.", "HISS relaxation of the perfect supercell, and band edges in the primitive cell, in our DFT code (160 atoms): 38 s on one H200.", "r²SCAN in our DFT code: both charges' relaxations, the points of both curves, and the searches for lower electronic states (162 atoms): 1,611 s on 32 vCPUs (AMD EPYC 9755).", "r²SCAN relaxation of the perfect supercell, and band edges in the primitive cell, in our DFT code (160 atoms): 84 s on 32 vCPUs (Intel Xeon)."]}